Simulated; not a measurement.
{"formula": "MnRhSnO6", "space_group": "P4_2nm", "property": "refractive index and optical absorption", "method": {"name": "r²SCAN+U by independent particles, moved to HSE06's gap, without excitons, local fields, phonons or spin–orbit coupling", "program": "dft", "known_error": "We have no test on magnets, and in our tests on 54 other crystals with direct gaps over 1.2 eV, it missed the refractive index measured below the gap by 3% on average."}, "notes": ["Spin–orbit coupling, which is left out, may change the gap and this spectrum.", "The onsets share the error of HSE06's gap. In our tests on 44 magnetic insulators of 3d metals, HSE06 missed the measured gap, mostly an edge of absorption, by 0.7 eV on average, and was usually too wide.", "Coordinates of k are in the reciprocal axes of the conventional cell.", "The remaining notes are on the crystal's structure and ground state.", "The magnetic orders were compared without spin–orbit coupling, which is strong on Rh, and can change which is lowest.", "r²SCAN+U can choose the wrong magnetic order, or give one to a crystal that really has none."], "caution": "Some of these results are doubtful; see the notes after them.", "values": {"refractive_index_at_long_wavelengths": 2.81, "electronic_permittivity": 7.89, "refractive_index_at_589_nm": 2.38, "refractive_index_at_589_nm_by_polarisation": {"across c": 2.6, "along c": 1.87}, "birefringence_at_long_wavelengths": 0.196, "birefringence_at_589_nm": 0.724, "abbe_number": null, "onset_of_direct_absorption_at_1_per_μm_eV": 1.62, "onset_above_band_gap_eV": 0.06, "onset_of_direct_absorption_at_10_per_μm_eV": 1.7, "direct_absorption_at_589_nm_per_μm": 14, "efficiency_of_an_ideal_solar_cell_0.5_μm_thick_by_direct_absorption_percent": 28.8}, "structure": {"cell": {"a": 4.55, "c": 9.236}, "sites": [["Mn", "2a", 0, 0, 0], ["Rh", "2a", 0, 0, 0.3339], ["Sn", "2a", 0, 0, 0.6655], ["O", "4c", 0.1846, 0.1846, 0.1598], ["O", "4c", 0.1963, 0.1963, 0.8403], ["O", "4c", 0.2034, 0.2034, 0.4967]], "relaxed_in": "r²SCAN+U (U = 1.7 eV on Mn)", "starting_structure": "a calculated one from the Alexandria database"}, "ground_state": {"method": "r²SCAN+U", "program": "dft", "energy_above_hull_meV_per_atom": 80, "magnetic_order": "ferrimagnetic"}, "notes_on_the_results": {"notes": ["Every transition is moved up by 1.37 eV, which makes the least direct gap 1.62 eV, as in HSE06. The band gap in HSE06 is 1.56 eV, and without phonons nothing is absorbed between the two.", "The transition across r²SCAN+U's least direct gap, at a point near k = (0.25, 0, 0), is weak: its Kane energy 2|p|²/m is 0.01 eV, as a mean over polarisations (0.02 across c and 0.00 along c). No transition at that point up to 3.0 eV higher has a mean Kane energy of 1 eV. But absorption is strong just above that gap, so the transition across the least direct gap doesn't describe the edge.", "The polarisations' onsets lie close together: their spread, from where one reaches 1 per μm to where all do, is 0.03 eV.", "Up to 9 eV, the mean ε₂, smoothed, has peaks of 6.5 at 1.9 eV, 7.8 at 3.4 eV, 6.3 at 4.8 eV and 8.4 at 5.9 eV.", "Light of 589 nm lies above the direct gap, so the index there is the real part of a complex one, which we haven't tested and which can change fast with the wavelength. The mean index doesn't rise from 656 nm to 486, where it is 3.06 and 2.94, so it has no Abbe number.", "Sunlight (AM1.5G) offers 26.9 mA/cm² above the band gap of 1.56 eV, of which a film 500 nm thick on a mirror, with no reflection at its front, absorbs 24.8 by direct transitions. With only the radiative loss of a perfect absorber with that gap, a film's efficiency would be 28.8%. That is as uncertain as the absorption near the edge.", "The shift exceeds the gap that it corrects, so the strength of the absorption near the edge is uncertain. Where that absorption is strong, the index is uncertain too, even at long wavelengths. In a magnet one shift for all transitions is crude, and those within an ion's own shell, which colour many such crystals, are missing.", "HSE06 can hold up moments and open a false gap in a compound of a 4d or 5d metal that is really a metal, as many ruthenates and molybdates are.", "The remaining notes are on the crystal's structure and ground state.", "The crystal has moments on Rh, which has no U, and in our tests on such compounds so narrow a gap in r²SCAN+U was typically a seventh of HSE06's."]}, "run_times": {"this_property": ["HSE06 single point with band energies (18 atoms, 75 k-points, bands at 8 k-points, spin-polarised): 93 s on 16 vCPUs (AMD EPYC).", "r²SCAN+U single point with independent-particle optics, 2 runs (18 atoms, 200 k-points, spin-polarised): 2.6 min (1 k-point for the optics, 41 empty bands) and 28 min (66 empty bands) on 4 vCPUs (AMD EPYC).", "Together these used 2.5 vCPU-hours."]}}